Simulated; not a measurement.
{"formula": "Hf3CN2", "space_group": "Immm", "property": "optical response and colour of a metal", "method": {"name": "r²SCAN", "program": "dft", "known_error": "In our tests on 21 metals, its reflectance near 633 nm missed the measured one by 4 percentage points in the median, but by 19 to 28 in copper, TiN and AuAl₂, and in an earlier test by 38 in VN."}, "notes": ["The spectrum is that of independent particles, without local fields or spin–orbit coupling. The free electrons' damping isn't calculated, but taken as 0.1 eV. The transitions between bands are smeared by 0.1 eV, and their lifetimes, which would smooth peaks and dips, are left out.", "A reflectance is a flat surface's at normal incidence, and the colour is that of its mirror reflection in daylight. They and ε are means over polarisations. The film is free-standing and has that mean ε, and the sunlight is AM1.5G. The sphere is far smaller than the wavelength, and a value for a range is a mean over photon energy. The dip is the lowest clear local minimum from 390 to 750 nm, and its place is only rough.", "The lowest plasmon is taken as the first energy at which ε₁ rises through zero with an ε₂ under 2, or under 5 if that zero is sharp. The strongest peak of energy loss can lie far higher. Over 8 eV ε₁ often grazes zero, so the plasmon can be many eV wide, and another zero could have counted. Its energy hasn't been tested against measurement."], "structure": {"cell": {"a": 3.228, "b": 4.558, "c": 9.705}, "sites": [["Hf", "2a", 0, 0, 0], ["Hf", "4i", 0, 0, 0.3368], ["C", "2d", 0.5, 0, 0.5], ["N", "4j", 0.5, 0, 0.166]], "relaxed_in": "r²SCAN", "starting_structure": "a calculated one from the Alexandria database"}, "values": {"unscreened_plasma_energy_of_free_electrons_eV": 7.19, "least_unscreened_plasma_energy_over_polarisations_eV": 6.24, "polarisation_of_plasmon_and_onset": "along b", "lowest_plasmon_eV": 18.95, "interband_onset_eV": null, "reflectance_percent": {"450 nm": 18, "550 nm": 68, "633 nm": 84, "650 nm": 86}, "permittivity_at_633_nm": {"ε1": -8.3, "ε2": 2.5}, "dip_in_reflectance": {"wavelength_nm": 410, "reflectance_percent": 13}, "interband_ε2": {"0.5 eV": 49, "0.75 eV": 11, "1 eV": 10, "1.25 eV": 7.7, "1.5 eV": 3.4, "2 eV": 1.9, "3 eV": 2.2, "5 eV": 6.3}, "plasmonic_quality_−ε1/ε2_at_633_nm": 3.3, "colour_CIELAB": {"L*": 86, "a*": -1, "b*": 52, "C*": 52}, "sunlight_absorbed_by_an_opaque_piece_percent": 26, "daylight_through_a_10_nm_film_percent": 72, "width_of_hyperbolic_range_eV": 0.0, "absorption_of_a_small_sphere_in_water_um2_per_um3": {"400 to 700 nm": 47, "700 to 1350 nm": 2.0}, "mean_interband_ε2_from_800_to_2500_nm": 13}, "ground_state": {"method": "r²SCAN", "program": "dft", "energy_above_hull_meV_per_atom": 2, "magnetic_order": "none"}, "notes_on_the_results": {"notes": ["The free electrons' plasma energy is 7.19 eV (7.3 along a, 7.9 along b and 6.2 along c). The plasmon is given for light polarised along b, where the crystal conducts best. That polarisation's ε₁ first rises through zero at 2.71 eV, but with an ε₂ of 2.1 that is too damped to count as a plasmon. With such a loss a zero counts only if its width is under a fifth of its energy, and this one's width is 0.60 eV. The lowest zero that is sharp, or has little loss, is the plasmon at 18.95 eV.", "Up to 8 eV, the mean ε₂ of the transitions between bands has a local peak of 8.2 at 6.2 eV. For light polarised along b, the ε₂ of the transitions between bands is already over 1 at 0.3 eV, the lowest energy that is looked at, so no onset is given. But it falls under 1 higher up. Counting only energies below 5 eV, it stays there longest from 1.16 eV, and that stretch ends at 2.09 eV. A clear window, in which it stays under 1 just above the plasmon, is looked for only where the plasmon lies under 5 eV.", "At 633 nm, depending on the polarisation, it reflects 83% along a, 89% along b and 80% along c, a contrast of 8 points by the unrounded values.", "Between 0.5 and 5 eV, a small sphere of it in water absorbs with its most prominent peak at 2.32 eV, where its cross-section for each volume is 110 μm² per μm³ and ε is −3.2 + 1.9i for the polarisation that absorbs most. The sphere's plasmon needs ε₁ near −3.5 and a small ε₂."]}, "run_times": {"this_property": ["r²SCAN single point with independent-particle optics (6 atoms, 960 k-points, 39 empty bands): 68 min on 4 vCPUs (Intel Xeon)."]}}